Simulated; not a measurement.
{"formula": "CsSnI3", "space_group": "Pnma", "property": "refractive index and optical absorption", "method": {"name": "r²SCAN with spin–orbit coupling, by independent particles, with the shift that would give HSE06's gap without the coupling, and without excitons, local fields or phonons", "program": "dft", "known_error": "In our tests it missed 15 measured gaps of compounds of Tl, Pb or Bi by 0.4 eV on average, mostly too low, and eight refractive indices were 4% too high."}, "notes": ["Each transition is smeared by 0.1 eV, which limits how well an onset is placed.", "If this is a halide perovskite, its gap with the coupling is far too narrow: in our tests by 0.5 eV with germanium, and in static cubic cells by 1.1 to 2.1 with tin and 1.5 with lead.", "The remaining notes are on the crystal's structure and ground state.", "With spin–orbit coupling a gap in r²SCAN+rVV10 is usually too narrow, so it needn't be nearer the real one than the gap without."], "caution": "The crystal's structure or ground state is in some doubt; see the notes after the results.", "structure": {"cell": {"a": 8.816, "b": 12.326, "c": 8.381}, "sites": [["Cs", "4c", 0.07, 0.25, 0.526], ["Sn", "4a", 0, 0, 0], ["I", "4c", 0.0018, 0.25, 0.0623], ["I", "8d", 0.1992, 0.5311, 0.3055]], "relaxed_in": "r²SCAN+rVV10", "starting_structure": "a calculated one from the Materials Project"}, "values": {"refractive_index_at_long_wavelengths": 2.66, "electronic_permittivity": 7.06, "refractive_index_at_589_nm": 3.15, "refractive_index_at_589_nm_by_polarisation": {"along a": 3.26, "along b": 3.11, "along c": 3.08}, "birefringence_at_long_wavelengths": 0.157, "birefringence_at_589_nm": 0.18, "abbe_number": null, "onset_of_direct_absorption_at_1_per_μm_eV": 0.75, "onset_above_band_gap_eV": 0.0, "onset_of_direct_absorption_at_10_per_μm_eV": 1.76, "direct_absorption_at_589_nm_per_μm": 14, "efficiency_of_an_ideal_solar_cell_0.5_μm_thick_by_direct_absorption_percent": 20.9}, "ground_state": {"method": "r²SCAN+rVV10", "program": "dft", "energy_above_hull_meV_per_atom": 15, "magnetic_order": "none"}, "notes_on_the_results": {"notes": ["Every transition is moved up by 0.24 eV, which without the coupling would make the least direct gap 1.06 eV, as in HSE06. The coupling narrows r²SCAN's least direct gap by 0.32 eV, to 0.51 eV, which the shift makes 0.75 eV. It narrows r²SCAN's band gap by 0.32 eV, and the same change turns the 1.06 eV in HSE06 into 0.75 eV.", "Up to 8 eV, the mean ε₂, smoothed by 0.1 eV, has 5 peaks, of which the lowest in energy and the most prominent are 1.9 at 1.3 eV, 6.4 at 2.3 eV, 6.4 at 2.8 eV and 4.6 at 7.0 eV.", "Light of 589 nm lies above the direct gap, so the index there is the real part of a complex one, which we haven't tested and which can change fast with the wavelength. The mean index doesn't rise from 656 nm to 486, where it is 2.94 and 2.59, so it has no Abbe number.", "Sunlight (AM1.5G) offers 57.8 mA/cm² above the band gap of 0.75 eV, of which a film 500 nm thick on a mirror, with no reflection at its front, absorbs 48.8. With only the radiative loss of a perfect absorber with that gap, a film's efficiency would be 20.9%.", "Without the coupling, by the same functional and shift, absorption would reach 1 per μm at 1.06 eV, which is at its band gap of 1.06 eV; at 589 nm the absorption would be 13 per μm and the index 3.03; a film's efficiency would be 29.1%.", "The remaining notes are on the crystal's structure and ground state.", "The crystal's relaxation moved far from the starting structure.", "The crystal lies 15 meV per atom above another structure of this formula, a measured one (COD 4117956) in space group Pnma too but with its atoms arranged differently.", "The ground state's band edges weren't searched for again with spin–orbit coupling, so its gap with that may be too wide.", "At its size, the gap in r²SCAN+rVV10 is typically 20 to 40% too narrow, by our tests, and can be under half the real one."]}, "run_times": {"this_property": ["r²SCAN single point (20 atoms, 18 k-points): 28 s on 4 vCPUs (Intel Xeon).", "r²SCAN single point (20 atoms, 54 k-points): 12 s on 16 vCPUs (AMD EPYC).", "r²SCAN single point with band energies, 5 runs (20 atoms, 24 k-points): from 10 s (bands at 10 k-points) to 22 s (bands at 52 k-points) on 16 vCPUs, summing to 65 s.", "HSE06 single point with band energies (20 atoms, 12 k-points, bands at 4 k-points): 39 s on 32 vCPUs (AMD EPYC).", "r²SCAN+SOC single point with band energies (20 atoms, 24 k-points, with a search for the band edges over many further k-points): 39 s on 16 vCPUs (AMD EPYC).", "r²SCAN+SOC single point with independent-particle optics (20 atoms, 32 k-points, 256-point k-mesh for the optics, 594 bands): 15 min on 16 vCPUs (AMD EPYC).", "r²SCAN single point with independent-particle optics (20 atoms, 32 k-points, 256-point k-mesh for the optics, 297 bands): 2.1 min on 16 vCPUs (AMD EPYC).", "r²SCAN single point with independent-particle optics (20 atoms, 36 k-points, 18-point k-mesh for the optics, 297 bands, k·p interpolation between the k-points): 3.5 min on 4 vCPUs (AMD EPYC).", "Together these used 5.8 vCPU-hours."]}}